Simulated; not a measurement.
{"formula": "Sr2Au3Sn4Ge", "space_group": "P-4m2", "property": "Mössbauer parameters", "of": {"nucleus": "197Au"}, "method": {"name": "r²SCAN", "program": "dft", "known_error": "Those of linear gold(I) were 11 to 38% too small, and those of square-planar gold(III) up to 1.9 mm/s off, most of all where the measured one is near zero."}, "notes": ["Spin–orbit coupling is left out, which can move the gradients at and beside Au and Sn. In our tests it moved some heavy elements' by next to nothing, and Bi's in Bi₂Se₃ by over half.", "The line was fitted to shifts from −1.47 to +2.45 mm/s, so one outside that range may be further off.", "The remaining notes are on the crystal's structure and ground state.", "r²SCAN puts grey tin, the reference for Sn, about 0.1 eV per atom too far below white tin, the metal (against the real difference in Mehl et al., arXiv:2010.07168). So a metal's formation energy can be about 0.1 eV too high for each Sn atom, as our fit to measured intermetallics also finds, with a wide scatter. That changes its energy above the hull only where elemental Sn is a competing phase."], "values": {"sites": {"Au1": {"isomer_shift_mm_per_s": null, "quadrupole_splitting_mm_per_s": -1.47, "Vzz_1e21_V_per_m2": -13.8, "asymmetry": 0, "Vzz_axis": "along c"}, "Au2": {"isomer_shift_mm_per_s": null, "quadrupole_splitting_mm_per_s": -0.82, "Vzz_1e21_V_per_m2": -7.7, "asymmetry": 0.07, "Vzz_axis": "along c (towards a neighbouring Sn)"}}}, "structure": {"cell": {"a": 4.727, "c": 11.361}, "sites": [["Sr", "2g", 0, 0.5, 0.2436], ["Au", "1a", 0, 0, 0], ["Au", "2g", 0, 0.5, 0.6359], ["Sn", "1c", 0.5, 0.5, 0.5], ["Sn", "1d", 0, 0, 0.5], ["Sn", "2g", 0, 0.5, 0.8707], ["Ge", "1b", 0.5, 0.5, 0]], "relaxed_in": "r²SCAN", "starting_structure": "a calculated one from the Alexandria database"}, "ground_state": {"method": "r²SCAN", "program": "dft", "energy_above_hull_meV_per_atom": 32, "magnetic_order": "none"}, "notes_on_the_results": {"notes": ["The parameters are for atoms at rest. Velocities are for the γ ray of 77.3 keV. The splitting has the sign of eQVzz, for the ground level's tabulated quadrupole moment Q of +547 mb (Stone, IAEA, INDC(NDS)-0833, 2021). A site's number counts its element's sites in the structure's order.", "At Au1 the isomer shift comes out as +3.38 mm/s.", "At Au2 the isomer shift comes out as +3.09 mm/s.", "By Löwdin's projections in the DFT code, Au1's d orbitals hold 9.65 electrons, and dxy + dx²−y² − (dxz + dyz)/2 − dz² is 0.00, with z along the axis of Vzz; Au2's d orbitals hold 9.62 electrons, and dxy + dx²−y² − (dxz + dyz)/2 − dz² is 0.00, with z along the axis of Vzz. These counts move charge from anions to cations, so they compare only between sites with like neighbours, and to about 0.03 electron. A positive imbalance makes Vzz more positive, but uneven p orbitals, which aren't counted, often outweigh it.", "The isomer shift is against a source in Pt, from the density at the nucleus by a straight line that is fitted to the measured shifts of 12 sites. It misses those by nearly a fifth of their range, so the shift isn't given as a value."]}, "run_times": {"this_property": ["r²SCAN single point with electric field gradients (10 atoms, 1,440 k-points): 2.3 min on 4 vCPUs (Intel Xeon).", "r²SCAN single point with electric field gradients on a coarser k-mesh as a check (10 atoms, 726 k-points): 2.1 min on 4 vCPUs (Intel Xeon).", "r²SCAN single point (10 atoms, 384 k-points): 56 s on 4 vCPUs (AMD EPYC).", "Together these used 21 vCPU-minutes."]}}